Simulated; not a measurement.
{"formula": "BaSr2As", "space_group": "R3m", "property": "magnetic ground state among collinear orders", "method": {"name": "r²SCAN+rVV10", "program": "dft", "known_error": "On metals with no moment on V to Ni or in an f shell in our tests, it told rightly whether a magnet has a net moment or is an antiferromagnet in 4 of 7, gave moments to 7 of 18 that have no magnetic order, and made weak magnets' moments several times too large. Its competing phases and elements may have used any of our builds. Put on one zero, their energies agreed within 0.13 meV per atom in nine of ten, but about one magnetic run in fifty ended in another state."}, "notes": ["The moments are spins alone, and a site's is that within a sphere whose radius is about 0.4 of its atom's shortest bond."], "caution": "Some of these results are doubtful; see the notes after them.", "structure": {"cell": {"a": 4.582, "c": 32.136}, "sites": [["Ba", "3a", 0, 0, 0], ["Sr", "3a", 0, 0, 0.2197], ["Sr", "3a", 0, 0, 0.4553], ["As", "3a", 0, 0, 0.8381]], "relaxed_in": "r²SCAN+rVV10", "starting_structure": "a calculated one from the Alexandria database"}, "values": {"magnetic_order": "antiferromagnetic", "kind_of_order_is_decided_in_this_method": true, "net_moment_μB_per_formula_unit": 0.0, "site_moments_μB": {"Ba": [0.1, -0.1]}, "list_of_orders": [{"order": "the ground state's order", "energy_meV_per_magnetic_atom": -16.5}, {"order": "parallel spins", "energy_meV_per_magnetic_atom": 0}, {"order": "no moments", "energy_meV_per_magnetic_atom": 211}]}, "ground_state": {"method": "r²SCAN+rVV10", "program": "dft", "energy_above_hull_meV_per_atom": 77}, "notes_on_the_results": {"notes": ["By their coarse meshes of k-points, the list's energies can be several meV off.", "Spins are parallel out to 9.16 Å, and opposed in all of the Ba–Ba pairs at 11.03 Å and in all at 11.95 Å. The spins form alternating (001) layers, 10.7 Å apart. DFT often gives a metal weak moments that the real one lacks, so this one's may not be real.", "This is the lowest state found from five collinear starts. The list's distances and energies, per Ba, are from rougher runs with fewer k-points, on the structure relaxed from parallel spins. With the two compared states relaxed and with the full k-points, this state lies 15.7 meV per Ba below parallel spins. Most of the moment lies outside the spheres of the atoms that count as magnetic, so these energies aren't couplings between those atoms' spins.", "The ground state's bands, in r²SCAN+rVV10, touch or overlap only slightly, and that functional can close a real gap."]}}